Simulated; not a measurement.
{"formula": "Cd8Te7Se", "space_group": "F-43m", "property": "vacancy", "of": {"defect": "Te vacancy", "site": ["Te", "4a", 0, 0, 0], "charge": 0}, "method": {"name": "r²SCAN+rVV10 supercell, relaxed in a fixed cell", "program": "dft", "known_error": "In 25 pure metals the vacancy's energy was 0.3 eV from the measured one on average and up to 1.1 eV off, and five vacancies other than O's in compounds with a gap were 0.2 to 1.1 eV too low; no alloy or metallic compound was checked, and of magnetic compounds only two oxides, whose O vacancies were 0.3 and 0.9 eV too high."}, "notes": ["It is in a supercell of 64 atoms that repeats every 12.9 Å.", "In the compound the chemical potential of Te is at most its element's, and wherever it is lower, the vacancy costs less by as much.", "Only the neutral defect was calculated, though in a crystal with a gap a charged one may cost less.", "An element's sites are numbered in the order in which the structure lists them.", "The values leave out spin–orbit coupling.", "The remaining notes are on the crystal's structure and ground state.", "Without spin–orbit coupling, a narrow gap in r²SCAN+rVV10 of a compound of Sb, Te, Hg or Tl can be too wide as well as too narrow.", "With spin–orbit coupling a gap in r²SCAN+rVV10 is usually too narrow, so it needn't be nearer the real one than the gap without."], "caution": "The crystal's structure or ground state is in some doubt; see the notes after the results.", "values": {"formation_energy_with_its_atom_put_in_its_element_eV": 2.67, "element_as": "trigonal Te (space group P3_121)", "change_of_net_moment_muB": 0.0}, "structure": {"cell": {"a": 12.931}, "sites": [["Cd", "16e", 0.1254, 0.1254, 0.1254], ["Cd", "16e", 0.6201, 0.6201, 0.6201], ["Te", "4a", 0, 0, 0], ["Te", "24g", 0.5011, 0.25, 0.25], ["Se", "4b", 0.5, 0.5, 0.5]], "relaxed_in": "r²SCAN+rVV10", "starting_structure": "an ordered model of a disordered alloy, made by putting other elements into a structure from the Materials Project or the Crystallography Open Database and relaxing it with the learned potential PET-OMat"}, "ground_state": {"method": "r²SCAN+rVV10", "program": "dft", "energy_above_hull_meV_per_atom": 7, "magnetic_order": "none"}, "notes_on_the_results": {"notes": ["Of the sites that DFT relaxed, the cheapest is Te1. With no atom moved, it would take 3.55 eV in a run without spin, and perhaps far less with spin. In the unrelaxed cell, electrons or holes crowd the bands, for which our own rough estimate has taken 0.25 eV off. Without such corrections, relaxing gains 1.13 eV.", "Relaxing moves the nearest atoms: 4 Cd by between 0.82 Å inwards and 0.64 Å outwards. The distances that shorten by 0.4 Å or more, to under 3.6 Å, are 3 Cd–Cd from 4.59 to 3.12 Å.", "The crystal's gap in r²SCAN+rVV10 is 0.98 eV, and the vacancy leaves no level deep in it, and no free electrons or holes. Its filled levels lie in the valence band or near it, so any electrons that it frees lie that low, which doesn't rule out a deep donor.", "A learned potential (PET-OMat) gave DFT its first guesses. It also pushed the atoms around this vacancy to look for other minima, and found two low ones. One of those led DFT to the form that counts. Such a search can miss a still lower one. Also relaxed: Te2 from a pushed guess, 0.06 eV higher (its largest move is Cd's 0.87 Å and its shortest new contact is Cd–Cd at 3.07 Å); Te1 from another pushed guess, 0.08 eV higher (its largest move is Cd's 0.96 Å and its shortest new contact is Cd–Cd at 2.81 Å); Te2 from its first guess, 0.10 eV higher (its largest move is Cd's 0.95 Å and its shortest new contact is Cd–Cd at 2.81 Å); Te1 from its first guess, 0.19 eV higher; Te2 from another pushed guess, 0.41 eV higher.", "The remaining notes are on the crystal's structure and ground state.", "The ground state's band edges weren't searched for again with spin–orbit coupling, so its gap with that may be too wide."]}, "run_times": {"this_property": ["The learned potential PET-OMat, relaxations of a supercell with a vacancy (63 atoms, 2 defect positions): 45 s on 16 vCPUs (AMD EPYC).", "r²SCAN+rVV10 relaxation in a fixed cell, 9 runs (4 k-points): from 35 s (63 atoms, 5 steps) to 1.8 min (63 atoms, 11 steps) on 16 vCPUs (AMD EPYC), summing to 8.5 min.", "r²SCAN+rVV10 single point, 21 runs (63 atoms): from 32 s (4 k-points) to 2.9 min (3×3×3 k-mesh) on 16 vCPUs, summing to 24 min.", "r²SCAN+rVV10 single point, 3 runs: from 11 s (16 atoms, 16 k-points) to 60 s (63 atoms, 4 k-points) on 4 vCPUs (AMD EPYC), summing to 96 s.", "Together these used 9.0 vCPU-hours.", "Its runs, timed or not, include those on the perfect crystal, but not any shared ones behind its element's energy."]}}